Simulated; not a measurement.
{"formula": "Cu2HgSiTe3Se", "space_group": "Cm", "property": "point defect", "of": {"defect": "Cr on Cu's site"}, "method": {"name": "HSE06 supercell at one k-point, with the atoms held where r²SCAN+rVV10 left them after a search in PBEsol, and corrected for its size", "program": "VASP 6.6.1, with our DFT code for the band gap and the permittivities, and pydefect 0.10.1 for the correction", "known_error": "Twelve levels of V to Ni in five semiconductors, none an oxide or halide, lay 0.2 eV too near the valence band on average and up to 0.75."}, "notes": ["Where Cr has a partly filled d or f shell, its levels are less sure, since its structures and spins come from semilocal functionals, and a hybrid too can misplace such a shell.", "Only the nearest neighbours are listed, so longer bonds may be left out.", "The remaining notes are on the crystal's structure and ground state.", "r²SCAN+rVV10 puts Cu's and Ag's filled d levels too high, so such a compound's gap is typically 0.6 to 1.1 eV too narrow, and can close.", "With spin–orbit coupling a gap in r²SCAN+rVV10 is usually too narrow, so it needn't be nearer the real one than the gap without."], "caution": "Some of these results are doubtful; see the notes after them.", "values": {"host_band_gap_eV": 0.7, "stable_charges": [1, 0], "transition_levels": [{"charges": "+1/0", "above_valence_band_eV": 0.36, "below_conduction_band_eV": 0.35}]}, "structure": {"cell": {"a": 8.51, "b": 8.543, "c": 7.121, "beta": 126.05}, "sites": [["Cu", "4b", 0, 0.2365, 0], ["Hg", "2a", 0.5011, 0, 0.4891], ["Si", "2a", 0.0069, 0, 0.4757], ["Te", "2a", 0.6368, 0, 0.2091], ["Te", "4b", 0.1328, 0.2275, 0.7585], ["Se", "2a", 0.0989, 0, 0.2275]], "relaxed_in": "r²SCAN+rVV10", "starting_structure": "a calculated one from the Open Quantum Materials Database"}, "ground_state": {"method": "r²SCAN+rVV10", "program": "our DFT code", "energy_above_hull_meV_per_atom": 23, "magnetic_order": "none"}, "notes_on_the_results": {"notes": ["Charges from +3 to −1 were calculated, in a supercell of 48 atoms whose images lie 11.1 Å apart. There, at one mean-value k-point, away from Γ, VASP relaxed 29 defect structures with PBEsol, and then, with r²SCAN+rVV10, the best at each charge that the defect held. A relaxation stops, often at its first step in the second functional, once it is predicted to gain under 4 meV more in the first or 8 meV in the second, and that gain is counted. One that runs out of steps may have up to 50 meV left. The size correction (after Kumagai and Oba) uses a static permittivity of 12.6 to 16.6 by axis, from our DFT code's perturbation theory with r²SCAN. That functional gives this crystal a direct gap of only 0.27 eV, so the permittivity is a rough one, from a coarse k-mesh that avoids the points of high symmetry.", "VASP then ran HSE06 on five of the defect's structures and on the perfect cell, with the atoms held. Those are the states that were stable in r²SCAN or might become so, with any other spin that lay lowest in PBEsol but that neither of the two could hold, and the hybrid hasn't tested any other charge. The valence-band top is the perfect cell's highest level, moved by r²SCAN's step from its k-point to the true top, and the gap of 0.7 eV is HSE06's by our DFT code. Spin–orbit coupling is left out, and may narrow that gap by up to a few tenths of an eV.", "As the Fermi level rises through the gap, the defect's charge goes from +1 to 0. (+1/0) lies 0.36 eV above the valence-band top and 0.35 eV below the conduction-band bottom. No negative state was found to be stable in the gap.", "Counting from the valence-band top, the study from r²SCAN+rVV10's energies, in the same gap, has (+1/0) at 0.48 eV.", "At a charge of +1, with four unpaired electrons and 92% of the atoms' spin on one Cr, it has 1 Se at 2.48 Å and 3 Te at 2.70 Å, where Cu had 1 Se at 2.41 Å and 3 Te at 2.56 Å. At a charge of 0, with five unpaired electrons and 92% of the atoms' spin on one Cr, it has 1 Se at 2.51 Å and 3 Te at 2.70 Å, where Cu had 1 Se at 2.41 Å and 3 Te at 2.56 Å.", "In HSE06 some of the charge is in a band at a charge of +3, +2 and −1, so those are left out."]}, "run_times": {"this_property": ["Our DFT code, r²SCAN single point, 2 runs (8 atoms): 12 s (48 k-points) and 28 s (200 k-points) on 4 vCPUs (AMD EPYC).", "Our DFT code, r²SCAN single point with band energies (8 atoms, 5×5×5 k-mesh, bands at 172 k-points): 15 s on 16 vCPUs (AMD EPYC).", "Our DFT code, r²SCAN single point with band energies, 3 runs (8 atoms): from 11 s (100 k-points, bands at 4 k-points) to 20 s (5×5×5 k-mesh, bands at 5 k-points) on 4 vCPUs, summing to 51 s.", "Our DFT code, HSE06 single point with band energies, 2 runs (8 atoms, 75 k-points): 2.1 min (bands at 2 k-points) and 2.1 min (bands at 5 k-points) on 16 vCPUs (AMD EPYC).", "Our DFT code, HSE06 single point (8 atoms, 75 k-points): 81 s on 16 vCPUs (AMD EPYC).", "Our DFT code, r²SCAN DFPT permittivity and Born charges with their ground state (8 atoms, 45 k-points): 13 min on 4 vCPUs (Intel Xeon 6975P-C).", "Our DFT code, r²SCAN DFPT Γ-point phonons with their ground state (8 atoms, 45 k-points): 39 min on 4 vCPUs (AMD EPYC 9R45).", "pydefect, finite-size charge corrections, 35 runs: 2 to 4 s each on 4 vCPUs, summing to 91 s.", "Its runs, timed or not, include those on the perfect crystal, and the semilocal search for the defect's structures."]}}